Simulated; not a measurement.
{"formula": "MnGe4Se5", "space_group": "I4", "property": "effective masses", "method": {"name": "r²SCAN without spin–orbit coupling or phonons, as the bare bands' conductivity masses, averaged over each edge's carriers at 300 K", "program": "The DFT code and BoltzTraP2 26.3.1", "known_error": "We have no test on magnets, whose masses depend strongly on the functional."}, "notes": ["A carrier's mass is the harmonic mean over directions.", "The distance to the next band is the least at one k-point, among the states within 0.1 eV of the edge.", "The masses are averaged over magnetic domains.", "The moments are held in their order, which a real crystal may have lost at 300 K. Another order, even of nearly the same energy, can halve or double a heavy mass.", "The remaining notes are on the crystal's structure and ground state.", "r²SCAN can choose the wrong magnetic order, or give one to a crystal that really has none."], "caution": "The crystal's structure or ground state is in some doubt; see the notes after the results.", "structure": {"cell": {"a": 8.882, "c": 5.713}, "sites": [["Mn", "2a", 0, 0, 0], ["Ge", "8c", 0.1099, 0.2924, 0.4809], ["Se", "2a", 0, 0, 0.5217], ["Se", "8c", 0.1002, 0.2871, 0.0315]], "relaxed_in": "r²SCAN", "starting_structure": "a calculated one from the Alexandria database"}, "values": {"electron_mass_mₑ": 0.32, "electron_masses_by_direction_mₑ": {"in the ab plane": 0.34, "along c": 0.28}, "electron_density_of_states_mass_mₑ": 0.71, "effective_density_of_conduction_states_at_300_K_per_cm3": 1.5e+19, "distance_to_the_next_conduction_band_of_its_spin_eV": 0.26, "hole_mass_mₑ": 0.31, "hole_masses_by_direction_mₑ": {"in the ab plane": 0.24, "along c": 0.87}, "hole_density_of_states_mass_mₑ": 1.2, "effective_density_of_valence_states_at_300_K_per_cm3": 3.2e+19, "distance_to_the_next_valence_band_of_its_spin_eV": 0.1}, "ground_state": {"method": "r²SCAN", "program": "dft", "energy_above_hull_meV_per_atom": 87, "magnetic_order": "antiferromagnetic"}, "notes_on_the_results": {"notes": ["The magnetic cell is twice as large as the crystal's primitive cell. That folds the bands, so the next band can be the same one, brought from another wavevector.", "The remaining notes are on the crystal's structure and ground state.", "Without a U, the gap in r²SCAN of a compound with moments on an open d shell can be several times too narrow."]}, "run_times": {"this_property": ["r²SCAN single point with band energies, 6 runs (20 atoms, 128 k-points, spin-polarised): from 44 s (bands at 1 k-point) to 5.4 min (bands at 320 k-points) on 16 vCPUs (AMD EPYC), summing to 20 min.", "BoltzTraP2, band interpolation and Boltzmann transport (20 atoms, 10 bands, 559 irreducible k-points): 9 s on 4 vCPUs (AMD EPYC).", "Together these used 5.3 vCPU-hours."]}}